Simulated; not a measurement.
{"film": "amorphous In–Ga–Zn oxide (In:Ga:Zn = 2:1:3)", "defect": "one added H", "series": "Added H atoms in amorphous In–Ga–Zn oxide (In:Ga:Zn = 2:1:3), from site to site", "method": "Plane-wave PAW DFT in our DFT code, at the one k-point (¼, ¼, ¼) and at the film's own fixed lattice. r²SCAN found the structures, with the middle of a smooth cutoff at 330 eV in the searches and then at 540 eV. HSE06, DD-PBE0 and HISS are single points at those structures, at 510 eV. DD-PBE0 has 1/ε∞ = 0.26 of exact exchange, by the film's calculated ε∞, and HISS is a double range-separated hybrid. An even number of electrons was relaxed without spin, and then tested for a lower magnetic state in r²SCAN, but in the hybrids only at saddles with a narrow gap. \"HSE06, relaxed\" is no single point, but has each structure converged again in HSE06. At each charge DFT relaxed starting structures about the site, and for a full shell that stayed there a learned potential proposed more. The lowest form at the site was taken, which needn't be the lowest in the cell. Where hops were searched, it then settled, step by step, into any lower minimum that it reaches with its electrons kept, either over less than 0.2 eV or, if that minimum is no hop away, by a way no higher than its lowest hop. Values are for the settled form unless they say otherwise. H was searched throughout one sphere, of radius 3.5 Å about an O, so its forms lie at different places. At +1 it's a hydroxyl. At −1 it was searched as H⁻ on metal, and separately as a hydroxyl beside two electrons that metals trap within 4.2 Å of the H, and a level takes the lower of those in each method unless it says otherwise. That second search mostly began by drawing two metals together as the O between them made way. It had no learned potential, hops or settling, so how fast its form arises is unknown, and charge 0 wasn't started from it. A hop moves an O or H by over 1.5 Å to another site, or changes what an H is bonded to. It keeps any trapped electrons at every minimum and saddle on its way, and in r²SCAN has a barrier back of at least 0.15 eV. Its barrier is r²SCAN's highest saddle over the start, with no zero-point energy or correction for images. Where it has several, those within 0.1 eV of that one were tested too, and some lower ones, as where its prefactor is large. Its rate adds the waiting time over any of them that lengthens the wait by a quarter or more in some method. An untested one may still be the slowest. A rate is along that one way, and counts no time in any minimum but the start. A hop's end may fall further. A single hop may be undone, so these aren't the activation energies of diffusion. Climbing-image nudged elastic bands (NEBs) ran towards the likeliest neighbouring minima. A saddle was sought at each hump, and any that converged was relaxed down both sides, until saddles, or NEBs with no hump, joined the two ends, or a few rounds had run. The lowest hops found are given, with each sort of end in turn. Rates are from harmonic transition-state theory with quantum modes and no thermal expansion, times Skodje and Truhlar's tunnelling factor for a parabolic barrier. A prefactor is one saddle's rate divided by exp(−barrier/kT), so it includes the zero-point energy, which the barrier leaves out. Every method's rate has r²SCAN's prefactor, in which any other mode within 15 cm⁻¹ of zero counts as 15. The modes are the whole cell's, at the lower cutoff. Structures and charges are r²SCAN's. In, Ga and Zn count as bonded to O within 2.65, 2.35 and 2.5 Å, and to H within 2.45, 2.2 and 2.25. A bond to O is broken or made if it passes that by 0.15 Å on both sides. Coordinates are in Å from the O, the vacant site, the H or the middle of two H.", "film's_making": "The film is modelled by 7 cubic, periodic and stoichiometric cells of 162 atoms, with no surface and no hydrogen of their own. A learned potential cooled each from a melt, at 10 K/ps from 1,900 to 700 K, at no pressure. 3 more of this film's cells were dropped for beginning to crystallise. r²SCAN relaxed the cells to zero pressure, though a cube keeps a shear stress of about 1 GPa, and aged them: it put a vacancy (neutral, and +2) or a proton at each O, or a hydride beside each metal atom, relaxed, undid that and relaxed again, and kept any form that was over 0.04 eV lower with no O–O or metal–metal bond. A wider search can still find lower ones. A sputtered or ALD film isn't made so, and its structure may differ.", "known_errors": "At 34 sites r²SCAN's search was repeated with twice the effort and another seed. Of their 50 lowest barriers, 37 stayed within 0.05 eV. The rest moved by a median of 24%, and three several-fold, mostly as the defect began in another form. At the full cutoff and with opposite finite differences, 12 hops' r²SCAN prefactors moved by 0.08 of a decade (root mean square; 20%), but the harmonic approximation itself wasn't tested. Converged again in cells eight times as large, in r²SCAN at the lower cutoff, 61 barriers moved by 0.10 eV (root mean square; 12% of their mean), and most where the defect rearranges the film widely. Nine more had saddles whose filled level lay over r²SCAN's conduction edge or within 0.3 eV of it, and at least four of those ionised. Even with their electrons kept at the defect, the nine fell by 25% on average (17% in HSE06 at those structures), and two by over 75%. At the same structures, 31 r²SCAN barriers differed in VASP by 0.05 eV (root mean square; 6%). Against the RPA at the same structures, 36 barriers of defects with H were on average 12% lower in r²SCAN, and 7 to 8% in HSE06 and DD-PBE0, while HISS's scattered by 12%. For 24 of bare vacancies, the root mean square difference was 5% in HSE06 and DD-PBE0, 10% in r²SCAN and 14% in HISS. ", "lab_check": "We found no measurement of single hops in a film, or of H⁻'s, so only H⁺'s long-range diffusion was tested. For H⁺ in crystalline In₂O₃, HSE06's diffusivity at 450 °C was 6 times the measured one, within our bar of 30 times, but its activation energy was 44% (0.21 eV) too high, which misses our bar of 25%. In amorphous InGaZnO₄, HSE06's diffusivity (a geometric mean of eight cells) was off from four measured ones by a factor of 12 (from the logarithms' root mean square), within the bar of 30, being about 12 times too low at 100 °C and 19 times too high at 400. Its activation energy was 54% (0.44 eV) over the slope through those four, which misses the bar of 25%, and the other methods' were 46 to 68% over. The search was widened after the first comparison, in which HSE06 had a factor of 14 and 61%. The four are from one study, by way of a later paper's figure, of films rich in H whose ratio we took to be 1:1:1, and don't lie on one line: deuterium's slope up to 200 °C is 0.89 eV, and H's from 300 °C is 1.29. In crystalline ZnO, where we set no bar as measured slopes disagree, HSE06's diffusivity at 300 °C was about 85 times two measured ones, which traps may lower. Models of films' anneals and transistors' drift that were built on like calculations have missed their tests against measurements.", "cell": {"atoms": "In24 Ga12 Zn36 O90", "side_Å": 12.71, "film's_density_g/cm³": 6.06}, "site": "cell 5, site 154, an O that was chosen at random, apart from its cell's others", "charges": [{"charge": "+1", "start": {"hydrogen_is": "a hydroxyl", "hydrogen": [{"nearest_O_Å": 0.974, "next_O_Å": 1.99, "between_those_O_Å": 2.64, "nearest_O's_metals": "Ga at 2.00 Å (5 O), Zn at 2.04 Å (4 O), In at 2.35 Å (6 O)", "Bader_charge_e": 0.58}]}, "search": "20 relaxations at neighbouring places, 34 NEBs and 45 saddles", "hops": [{"hop": "the proton moves to another O", "saddles_on_the_way": 2, "H_moves_Å": [2.21], "film's_change": {"furthest_move": "Zn by 1.31 Å", "move_over_0.5_Å": "2 Zn and 2 O", "bonds_broken": "1 In–O, 1 Ga–O and 1 Zn–O", "bonds_made": "4 Zn–O"}, "saddle": {"its_unstable_mode_moves_most": "H", "hydrogen": [{"nearest_O_Å": 0.974, "next_O_Å": 2.03, "between_those_O_Å": 2.73, "nearest_O's_metals": "Ga at 1.89 Å (4 O), Zn at 2.00 Å (4 O)", "Bader_charge_e": 0.59}], "atoms_within_3.5_Å_of_the_moving_H_xyz": "H 0.00 0.00 0.00; O -0.66 -0.54 -0.47; O 0.27 2.00 -0.19; Ga -0.23 0.12 -2.19; Zn -2.42 -0.12 0.41; Zn 0.87 -0.93 2.23; O 1.31 -2.21 0.67; O 1.61 -0.13 -2.15; Zn -0.54 2.20 1.51; O 0.21 0.93 2.79; O -2.42 1.33 1.65; In -0.27 -3.29 -0.18; O -0.61 1.83 -2.76; Ga -0.69 3.01 -1.38; O -0.83 -1.50 2.93", "imaginary_wavenumber_cm⁻¹": 106}, "end": {"hydrogen_is": "a hydroxyl", "hydrogen": [{"nearest_O_Å": 1.008, "next_O_Å": 1.56, "between_those_O_Å": 2.55, "nearest_O's_metals": "Ga at 1.88 Å (4 O), Zn at 1.96 Å (4 O), Zn at 2.22 Å (5 O)", "Bader_charge_e": 0.62}]}, "end_over_the_start_eV": {"r²SCAN": -0.02, "HSE06": -0.01, "DD-PBE0": 0.0, "HISS": 0.03, "HSE06, relaxed": -0.01}, "barrier_eV": {"r²SCAN": 0.23, "HSE06": 0.27, "DD-PBE0": 0.27, "HISS": 0.33, "HSE06, relaxed": 0.27}, "barrier's_range_across_methods": {"eV": 0.1, "percent_of_their_mean": 36}, "zero-point_change_eV": -0.03, "rates": {"100 °C": {"prefactor_THz": 14.0, "log10_of_the_rate_per_second": {"r²SCAN": 10.0, "HSE06": 9.5, "DD-PBE0": 9.5, "HISS": 8.6, "HSE06, relaxed": 9.5}, "range_in_decades": 1.4, "H's_rate_over_D's": 1.1}, "250 °C": {"prefactor_THz": 12.0, "log10_of_the_rate_per_second": {"r²SCAN": 10.8, "HSE06": 10.5, "DD-PBE0": 10.5, "HISS": 9.9, "HSE06, relaxed": 10.5}, "range_in_decades": 1.0, "H's_rate_over_D's": 1.1}, "400 °C": {"prefactor_THz": 12.0, "log10_of_the_rate_per_second": {"r²SCAN": 11.3, "HSE06": 11.1, "DD-PBE0": 11.0, "HISS": 10.6, "HSE06, relaxed": 11.0}, "range_in_decades": 0.8, "H's_rate_over_D's": 1.1}}}, {"hop": "the proton moves to another O", "saddles_on_the_way": 1, "H_moves_Å": [1.06], "film's_change": {"furthest_move": "In by 0.21 Å"}, "saddle": {"its_unstable_mode_moves_most": "H", "hydrogen": [{"nearest_O_Å": 1.196, "next_O_Å": 1.26, "between_those_O_Å": 2.37, "nearest_O's_metals": "In at 2.17 Å (6 O), In at 2.19 Å (6 O), In at 2.31 Å (6 O)", "Bader_charge_e": 0.6}], "atoms_within_3.5_Å_of_the_moving_H_xyz": "H 0.00 0.00 0.00; O 0.83 -0.85 0.14; O -1.12 0.37 -0.44; In -0.96 -1.92 -0.53; Ga -0.80 1.64 -1.87; Zn 0.25 0.68 2.63; In 1.93 -0.61 -1.87; O 1.04 1.36 -2.20; O 0.12 -1.65 -2.44; Zn -2.79 1.20 0.24; O 2.11 0.84 2.09; In 2.57 -1.22 1.38; O -0.90 3.03 -0.48; O -1.49 -0.05 2.85", "imaginary_wavenumber_cm⁻¹": 1011}, "end": {"hydrogen_is": "a hydroxyl", "hydrogen": [{"nearest_O_Å": 0.985, "next_O_Å": 1.83, "between_those_O_Å": 2.57, "nearest_O's_metals": "In at 2.17 Å (6 O), In at 2.20 Å (6 O), In at 2.36 Å (6 O)", "Bader_charge_e": 0.6}]}, "end_over_the_start_eV": {"r²SCAN": 0.16, "HSE06": 0.21, "DD-PBE0": 0.21, "HISS": 0.28, "HSE06, relaxed": 0.19}, "barrier_eV": {"r²SCAN": 0.32, "HSE06": 0.36, "DD-PBE0": 0.38, "HISS": 0.48, "HSE06, relaxed": 0.36}, "barrier's_range_across_methods": {"eV": 0.15, "percent_of_their_mean": 40}, "zero-point_change_eV": -0.14, "rates": {"100 °C": {"prefactor_THz": 410.0, "log10_of_the_rate_per_second": {"r²SCAN": 10.2, "HSE06": 9.7, "DD-PBE0": 9.5, "HISS": 8.2, "HSE06, relaxed": 9.8}, "range_in_decades": 2.0, "H's_rate_over_D's": 2.7}, "250 °C": {"prefactor_THz": 140.0, "log10_of_the_rate_per_second": {"r²SCAN": 11.0, "HSE06": 10.7, "DD-PBE0": 10.5, "HISS": 9.6, "HSE06, relaxed": 10.7}, "range_in_decades": 1.5, "H's_rate_over_D's": 2.3}, "400 °C": {"prefactor_THz": 80.0, "log10_of_the_rate_per_second": {"r²SCAN": 11.5, "HSE06": 11.2, "DD-PBE0": 11.1, "HISS": 10.3, "HSE06, relaxed": 11.2}, "range_in_decades": 1.1, "H's_rate_over_D's": 2.1}}}, {"hop": "the proton moves to another O", "saddles_on_the_way": 4, "H_moves_Å": [2.43], "film's_change": {"furthest_move": "Zn by 1.26 Å", "move_over_0.5_Å": "3 Zn", "bonds_broken": "2 Zn–O", "bonds_made": "4 Zn–O"}, "saddle": {"its_unstable_mode_moves_most": "H", "hydrogen": [{"nearest_O_Å": 1.211, "next_O_Å": 1.23, "between_those_O_Å": 2.43, "nearest_O's_metals": "Zn at 2.06 Å (4 O), Zn at 2.10 Å (5 O), In at 2.17 Å (6 O), Zn at 2.29 Å (5 O)", "Bader_charge_e": 0.61}], "atoms_within_3.5_Å_of_the_moving_H_xyz": "H 0.00 0.00 0.00; O -1.09 -0.24 0.47; O 1.06 0.37 -0.49; Zn -0.68 1.92 -0.16; In 1.54 -1.86 -0.74; Zn -0.46 -1.28 2.19; O 0.99 -0.04 2.43; In -2.17 -0.85 -1.31; O -0.17 -1.80 -2.03; Zn 2.40 0.57 1.18; O -1.82 1.41 -1.58; O 0.42 -2.66 1.10; Ga 1.49 1.60 -2.04; Zn 0.09 1.75 2.68; O 1.04 2.97 -0.73; Zn -2.90 -0.40 1.44; O -0.76 2.97 1.40; O 3.31 -0.94 -0.04", "imaginary_wavenumber_cm⁻¹": 835}, "end": {"hydrogen_is": "a hydroxyl", "hydrogen": [{"nearest_O_Å": 0.988, "next_O_Å": 1.72, "between_those_O_Å": 2.7, "nearest_O's_metals": "Zn at 2.05 Å (4 O), Zn at 2.10 Å (5 O), In at 2.18 Å (6 O)", "Bader_charge_e": 0.6}]}, "end_over_the_start_eV": {"r²SCAN": 0.37, "HSE06": 0.4, "DD-PBE0": 0.4, "HISS": 0.49, "HSE06, relaxed": 0.4}, "barrier_eV": {"r²SCAN": 0.57, "HSE06": 0.61, "DD-PBE0": 0.63, "HISS": 0.75, "HSE06, relaxed": 0.62}, "barrier's_range_across_methods": {"eV": 0.17, "percent_of_their_mean": 27}, "zero-point_change_eV": -0.18, "other_saddles_that_slow_it": [{"over_r²SCAN's_highest_eV": {"r²SCAN": -0.05, "HSE06": -0.07, "DD-PBE0": -0.08, "HISS": -0.12}, "imaginary_wavenumber_cm⁻¹": 198, "zero-point_change_eV": -0.05, "prefactor_THz": {"100 °C": 9.6, "250 °C": 8.0, "400 °C": 7.4}}, {"over_r²SCAN's_highest_eV": {"r²SCAN": -0.1, "HSE06": -0.09, "DD-PBE0": -0.1, "HISS": -0.12}, "imaginary_wavenumber_cm⁻¹": 197, "zero-point_change_eV": -0.05, "prefactor_THz": {"100 °C": 22.0, "250 °C": 18.0, "400 °C": 17.0}}], "rates": {"100 °C": {"prefactor_THz": 4700.0, "log10_of_the_rate_per_second": {"r²SCAN": 5.8, "HSE06": 5.6, "DD-PBE0": 5.5, "HISS": 4.3, "HSE06, relaxed": 5.4}, "range_in_decades": 1.5, "H's_rate_over_D's": 1.3}, "250 °C": {"prefactor_THz": 1300.0, "log10_of_the_rate_per_second": {"r²SCAN": 7.8, "HSE06": 7.6, "DD-PBE0": 7.5, "HISS": 6.7, "HSE06, relaxed": 7.5}, "range_in_decades": 1.1, "H's_rate_over_D's": 1.2}, "400 °C": {"prefactor_THz": 670.0, "log10_of_the_rate_per_second": {"r²SCAN": 8.9, "HSE06": 8.7, "DD-PBE0": 8.6, "HISS": 8.0, "HSE06, relaxed": 8.6}, "range_in_decades": 0.8, "H's_rate_over_D's": 1.2}}, "notes": ["Its rates, and H's over D's (in r²SCAN), count the other saddles given too, while the barrier and the prefactor beside them are those of r²SCAN's highest alone. A height over it is from single points at both saddles, as the search left them, with spin tested only at a narrow gap. Relaxed HSE06 takes HSE06's."]}]}, {"charge": "−1", "start": {"hydrogen_is": "H on metal", "hydrogen": [{"nearest_O_Å": 2.574, "its_metals": "Zn at 1.67 Å (3 O), Zn at 1.69 Å (4 O)", "Bader_charge_e": -0.45}]}, "search": "22 relaxations at neighbouring places, 18 NEBs and 22 saddles", "ionising": "It can give electrons to the conduction band, as it becomes a hydroxyl. In r²SCAN the lowest such way found has its top 1.70 eV over the start. That is only an upper bound, and has no rate, since the band lies well over its true edge at this k-point.", "hops": [{"hop": "H moves among the metals", "saddles_on_the_way": 2, "H_moves_Å": [2.03], "film's_change": {"furthest_move": "O by 1.63 Å", "move_over_0.5_Å": "6 O and 2 Zn", "bonds_broken": "4 In–O", "bonds_made": "2 In–O and 2 Zn–O"}, "saddle": {"its_unstable_mode_moves_most": "H", "hydrogen": [{"nearest_O_Å": 2.335, "its_metals": "Zn at 1.69 Å (3 O), Zn at 2.06 Å (4 O), Zn at 2.16 Å (4 O)", "Bader_charge_e": -0.47}], "atoms_within_3.5_Å_of_the_moving_H_xyz": "H 0.00 0.00 0.00; Zn 0.01 1.22 1.17; Zn 0.61 -1.57 -1.19; Zn -1.95 0.61 -0.68; O -1.24 -0.81 -1.80; O 0.76 -0.93 2.26; In -0.96 -1.99 1.34; O 2.41 -0.95 -0.42; O -1.73 1.92 0.70; O 1.92 1.68 1.40; In 2.60 -0.32 1.55; O 0.10 -3.08 -0.04; O -2.33 -0.56 1.98; Zn 0.94 2.55 -1.83; O 1.70 0.86 -2.77", "imaginary_wavenumber_cm⁻¹": 127}, "end": {"hydrogen_is": "H on metal", "hydrogen": [{"nearest_O_Å": 2.348, "its_metals": "Zn at 1.87 Å (4 O), In at 1.88 Å (5 O), Zn at 2.08 Å (4 O), Zn at 2.17 Å (4 O)", "Bader_charge_e": -0.47}]}, "end_over_the_start_eV": {"r²SCAN": 0.42, "HSE06": 0.41, "DD-PBE0": 0.41, "HISS": 0.44, "HSE06, relaxed": 0.37}, "barrier_eV": {"r²SCAN": 0.83, "HSE06": 0.88, "DD-PBE0": 0.89, "HISS": 1.0, "HSE06, relaxed": 0.86}, "barrier's_range_across_methods": {"eV": 0.17, "percent_of_their_mean": 19}, "zero-point_change_eV": -0.07, "rates": {"100 °C": {"prefactor_THz": 170.0, "log10_of_the_rate_per_second": {"r²SCAN": 3.0, "HSE06": 2.3, "DD-PBE0": 2.2, "HISS": 0.8, "HSE06, relaxed": 2.7}, "range_in_decades": 2.3, "H's_rate_over_D's": 1.5}, "250 °C": {"prefactor_THz": 130.0, "log10_of_the_rate_per_second": {"r²SCAN": 6.1, "HSE06": 5.6, "DD-PBE0": 5.5, "HISS": 4.5, "HSE06, relaxed": 5.8}, "range_in_decades": 1.6, "H's_rate_over_D's": 1.3}, "400 °C": {"prefactor_THz": 110.0, "log10_of_the_rate_per_second": {"r²SCAN": 7.8, "HSE06": 7.4, "DD-PBE0": 7.4, "HISS": 6.6, "HSE06, relaxed": 7.6}, "range_in_decades": 1.3, "H's_rate_over_D's": 1.2}}}, {"hop": "H moves among the metals", "saddles_on_the_way": 3, "H_moves_Å": [3.8], "film's_change": {"furthest_move": "O by 1.72 Å", "move_over_0.5_Å": "6 O and 2 Zn", "bonds_broken": "3 In–O", "bonds_made": "1 In–O and 2 Zn–O"}, "saddle": {"its_unstable_mode_moves_most": "H", "hydrogen": [{"nearest_O_Å": 2.02, "its_metals": "In at 1.69 Å (5 O), Zn at 2.18 Å (4 O), Zn at 2.24 Å (4 O)", "Bader_charge_e": -0.32}], "atoms_within_3.5_Å_of_the_moving_H_xyz": "H 0.00 0.00 0.00; In 0.48 0.08 -1.62; O -0.94 -1.33 1.20; Zn 0.98 -1.76 0.83; Zn -1.55 0.45 1.55; O -0.11 1.70 1.70; O -2.37 1.17 -0.11; O 2.32 0.91 -0.93; O 1.25 -2.14 -1.07; Zn 1.27 2.37 0.36; O 0.14 2.45 -1.36; O -1.41 0.01 -2.88; O 2.74 -0.92 1.63; Zn -1.64 2.89 -0.71", "imaginary_wavenumber_cm⁻¹": 105}, "end": {"hydrogen_is": "H on metal", "hydrogen": [{"nearest_O_Å": 2.368, "its_metals": "In at 1.71 Å (4 O), Ga at 2.01 Å (4 O)", "Bader_charge_e": -0.36}]}, "end_over_the_start_eV": {"r²SCAN": 0.46, "HSE06": 0.44, "DD-PBE0": 0.44, "HISS": 0.45, "HSE06, relaxed": 0.44}, "barrier_eV": {"r²SCAN": 0.86, "HSE06": 0.79, "DD-PBE0": 0.79, "HISS": 0.78, "HSE06, relaxed": 0.78}, "barrier's_range_across_methods": {"eV": 0.08, "percent_of_their_mean": 10}, "zero-point_change_eV": 0.01, "rates": {"100 °C": {"prefactor_THz": 0.59, "log10_of_the_rate_per_second": {"r²SCAN": 0.2, "HSE06": 1.2, "DD-PBE0": 1.1, "HISS": 1.3, "HSE06, relaxed": 1.2}, "range_in_decades": 1.1, "H's_rate_over_D's": 1.2}, "250 °C": {"prefactor_THz": 0.64, "log10_of_the_rate_per_second": {"r²SCAN": 3.5, "HSE06": 4.2, "DD-PBE0": 4.2, "HISS": 4.3, "HSE06, relaxed": 4.3}, "range_in_decades": 0.8, "H's_rate_over_D's": 1.1}, "400 °C": {"prefactor_THz": 0.68, "log10_of_the_rate_per_second": {"r²SCAN": 5.4, "HSE06": 5.9, "DD-PBE0": 5.9, "HISS": 6.0, "HSE06, relaxed": 6.0}, "range_in_decades": 0.6, "H's_rate_over_D's": 1.1}}}]}], "note_on_the_runs": "A run of rough relaxations has up to four, with the time of all and the steps of the longest.", "run_times": ["rough r²SCAN relaxations of a search, in our DFT code, 11 runs (163 atoms): 70 to 394 s each on 8 vCPUs (AMD EPYC).", "rough r²SCAN bands, with their saddles and descents, in our DFT code, 52 runs (163 atoms): 187 to 1,723 s each on 8 vCPUs (AMD EPYC, Intel Xeon).", "r²SCAN saddle search and single point, in our DFT code, 6 runs (163 atoms): 174 to 806 s each on 8 vCPUs (AMD EPYC, Intel Xeon).", "single points in HSE06, DD-PBE0, HISS, with the search for lower states, in our DFT code, 9 runs (163 atoms): 39 to 57 s each on one H100.", "HSE06 saddle search and single point, in our DFT code, 5 runs (163 atoms): 30 to 40 s each on one H100.", "r²SCAN relaxation and single point, in our DFT code, 5 runs (163 atoms): 156 to 1,072 s each on 8 vCPUs (AMD EPYC, Intel Xeon).", "HSE06 relaxation and single point, in our DFT code, 5 runs (163 atoms): 23 to 29 s each on one H100.", "the whole cell's rough r²SCAN force constants, by finite differences, in our DFT code, 11 runs (163 atoms): 180 to 215 s each on one H100.", "single points in HSE06, DD-PBE0, HISS, with the search for lower states, in our DFT code (163 atoms): 944 s on 16 vCPUs (Intel Xeon).", "single points in r²SCAN, HSE06, DD-PBE0, HISS, with the search for lower states, in our DFT code, 7 runs (163 atoms): 39 to 53 s each on one H100."]}